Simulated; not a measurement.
{"formula": "Y3Cu4Ge4", "space_group": "Immm", "property": "surface energy and work function", "of": {"face": "(0 0 1)", "terminations": ["YGe2, with Y at 1.81 Å beneath it as cut", "Y, with 2 Cu at 0.53 Å beneath it as cut"]}, "method": {"name": "r²SCAN on a slab", "program": "dft", "known_error": "In our r²SCAN tests, work functions were 0.2 eV too low on average and up to 0.7 (37 faces of 16 crystals), and five elements' mean surface energies within 21% of measurement; compounds' are untested."}, "notes": ["The surface stress is rough: in our test on one face of a metal, it went from 0.8 to 1.9 N/m with the mesh and the thickness.", "The cut breaks 18.0 Y–Ge (3.01 to 3.04 Å), 14.4 Y–Cu (3.38 Å), 7.2 Cu–Ge (2.47 Å) and 3.6 Y–Y (3.63 Å) bonds per nm², for the two new faces together.", "The slab's two sides differ, so its energy and stress are their means, and any pair of numbers is in the order of the terminations.", "The slab is bare and stoichiometric. A learned potential (PET-OMat) chose its cut and starting positions, from which r²SCAN relaxed it, with its middle held. A reconstruction may have been missed, and no other thickness was tried."], "structure": {"cell": {"a": 4.184, "b": 6.628, "c": 13.88}, "sites": [["Y", "2a", 0, 0, 0], ["Y", "4j", 0.5, 0, 0.3693], ["Cu", "8l", 0, 0.3119, 0.3314], ["Ge", "4h", 0, 0.1907, 0.5], ["Ge", "4i", 0, 0, 0.2169]], "relaxed_in": "r²SCAN", "starting_structure": "a calculated one from the Materials Project", "slab": {"atoms": 22, "thickness_A": 13.9, "surface_cell": {"a": 4.18, "b": 6.63, "gamma": 90.0}}}, "values": {"mean_surface_energy_J_per_m2": 1.57, "work_function_eV": [4.32, 2.76], "mean_tensile_surface_stress_averaged_over_directions_N_per_m": 1.4, "outer_atoms_move_out_from_slab_middle_A": [{"Y": 0.01, "Ge": 0.03}, {"Y": -0.06}]}, "ground_state": {"method": "r²SCAN", "program": "dft", "energy_above_hull_meV_per_atom": 0, "magnetic_order": "none"}, "notes_on_the_results": {"notes": ["Another cut of this face gives 1.5 J/m², as the mean of its two sides."]}, "run_times": {"this_property": ["The learned potential PET-OMat, first guess at the structure, which DFT may not use (11 atoms): 10 s on 4 vCPUs (AMD EPYC).", "The learned potential PET-OMat, screening and relaxations of candidate slabs, 3 runs (at most 112 atoms): from 45 s (1 face) to 5.5 min (13 faces) on 16 vCPUs (AMD EPYC), summing to 7.3 min.", "r²SCAN relaxation in a fixed cell (55 atoms, 20 k-points, cell with vacuum, 5 steps): 96 s on 16 vCPUs (AMD EPYC).", "r²SCAN relaxation in a fixed cell (22 atoms, 54 k-points, cell with vacuum, 5 steps): 2.5 min on 4 vCPUs (Intel Xeon Platinum 8375C).", "r²SCAN single point (55 atoms, 42 k-points, cell with vacuum): 2.5 min on 16 vCPUs (AMD EPYC).", "r²SCAN single point, 3 runs: from 87 s (11 atoms, 1,170 k-points) to 2.5 min (22 atoms, 117 k-points, cell with vacuum) on 4 vCPUs, summing to 6.2 min.", "r²SCAN relaxation in a fixed cell, 2 runs (cell with vacuum, 5 steps): 37 s (55 atoms, 18 k-points) and 53 s (44 atoms, 25 k-points) on 16 vCPUs.", "r²SCAN single point, 4 runs: from 55 s (44 atoms, 49 k-points, cell with vacuum) to 2.3 min (11 atoms, 1,116 k-points) on 16 vCPUs (Intel Xeon), summing to 5.1 min.", "Together these used 5.4 vCPU-hours.", "These runs were for 4 cuts of its faces together."]}}